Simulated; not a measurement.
{"formula": "La3MnFe8", "space_group": "R3m", "property": "magnetic ground state among collinear orders", "method": {"name": "r²SCAN", "program": "dft", "known_error": "On metals of V to Ni other than oxides and halides in our tests, it told rightly whether a magnet has a net moment or is an antiferromagnet in 82 of 96, made strong magnets' net moments 14% too large on average, and gave moments to 13 of 22 that have no magnetic order. Its competing phases and elements may have used any of our builds. Put on one zero, their energies agreed within 0.13 meV per atom in nine of ten, but about one magnetic run in fifty ended in another state."}, "notes": ["The moments are spins alone, and a site's is that within a sphere whose radius is about 0.4 of its atom's shortest bond.", "A label such as La1 counts that element's sites, in the structure's order.", "Moments that are too large can reverse the polarisation's sign, as they do in iron.", "r²SCAN puts the magnetic metals Cr, Fe and Co too low in energy beside many of their compounds, so one that has been made can seem unstable, most of all where that element is among its competing phases.", "In our tests r²SCAN made most magnetic metals' net moments too large, a few by over half. A weak moment can be several times too large, and even a large one may not be real."], "caution": "Some of these results are doubtful; see the notes after them.", "values": {"magnetic_order": "ferromagnetic", "kind_of_order_is_decided_in_this_method": true, "net_moment_μB_per_formula_unit": 21.75, "magnetisation_T": 1.26, "site_moments_μB": {"La1": -0.31, "La2": -0.47, "La3": -0.39, "Mn": 3.95, "Fe1": 2.73, "Fe2": 2.65, "Fe3": 2.68, "Fe4": 2.67}, "spin_polarisation_at_fermi_level_percent": -60, "list_of_orders": [{"order": "parallel spins", "energy_meV_per_magnetic_atom": 0}, {"order": "spins opposed in none of the Fe1–Fe3 pairs at 2.54 Å, none of the Fe1–Fe4 pairs at 2.56 Å, none of the Fe2–Fe3 pairs at 2.65 Å, all of the Fe2–Fe4 pairs at 2.69 Å and none of the Fe4–Mn pairs at 2.91 Å", "energy_meV_per_magnetic_atom": 50}, {"order": "spins opposed in none of the Fe1–Fe3 pairs at 2.54 Å, none of the Fe1–Fe4 pairs at 2.56 Å, all of the Fe2–Fe3 pairs at 2.65 Å, none of the Fe2–Fe4 pairs at 2.69 Å and none of the Fe4–Mn pairs at 2.91 Å", "energy_meV_per_magnetic_atom": 57}, {"order": "spins opposed in all of the Fe1–Fe3 pairs at 2.54 Å, none of the Fe1–Fe4 pairs at 2.56 Å, none of the Fe2–Fe3 pairs at 2.65 Å, none of the Fe2–Fe4 pairs at 2.69 Å and none of the Fe4–Mn pairs at 2.91 Å", "energy_meV_per_magnetic_atom": 74}, {"order": "Fe opposed to Mn (spins opposed in none of the Fe1–Fe3 pairs at 2.54 Å, none of the Fe1–Fe4 pairs at 2.56 Å, none of the Fe2–Fe3 pairs at 2.65 Å, none of the Fe2–Fe4 pairs at 2.69 Å and all of the Fe4–Mn pairs at 2.91 Å)", "energy_meV_per_magnetic_atom": 93}]}, "structure": {"cell": {"a": 5.212, "c": 25.559}, "sites": [["La", "3a", 0, 0, 0], ["La", "3a", 0, 0, 0.1291], ["La", "3a", 0, 0, 0.5101], ["Mn", "3a", 0, 0, 0.6324], ["Fe", "3a", 0, 0, 0.3173], ["Fe", "3a", 0, 0, 0.8187], ["Fe", "9b", 0.1667, 0.8333, 0.904], ["Fe", "9b", 0.1703, 0.8297, 0.3972]], "relaxed_in": "r²SCAN", "starting_structure": "a guess, made by putting other elements into a known structure and scaling its cell"}, "ground_state": {"method": "r²SCAN", "program": "dft", "energy_above_hull_meV_per_atom": 196}, "notes_on_the_results": {"notes": ["By their coarse meshes of k-points, the list's energies can be several meV off.", "The polarisation is averaged over about 0.1 eV, and is negative since it favours the minority spin.", "The opposed moments on La are too small to count in the order's name, and over 0.5 μB they would make it ferrimagnetic.", "This is the lowest state found from 35 collinear starts. The list's distances and energies, per Mn or Fe atom, are from rougher runs with fewer k-points, on the structure relaxed from parallel spins. With the two compared states relaxed and with the full k-points, the best other state lies 26 meV per Mn or Fe atom higher. The list leaves out further states, from +62 up.", "The best other state, which lay at +50 meV per Mn or Fe atom in the rougher runs, has relaxed into a structure that differs from the ground state's by a strain of up to 2.6% and shifts of up to 0.23 Å. A start with parallel spins that is relaxed from there reaches no clearly lower form."]}}